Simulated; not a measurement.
{"formula": "Ca2SnO4", "space_group": "Cmce", "property": "Seebeck coefficient against doping and temperature", "of": {"carriers": "holes"}, "method": {"name": "Boltzmann equation at a constant relaxation time, on HSE06's bands with spin–orbit coupling", "program": "The DFT code and BoltzTraP2 26.3.1", "known_error": "In our only tests with gaps over 1 eV in r²SCAN, on three oxides and TiCoSb, whose gaps reach 2.2 eV, it fell short of all 14 measured coefficients, typically by a third. Our tests had bands that were fitted to HSE06's levels at fewer k-points."}, "notes": ["Each mass is that of one parabolic band with as many holes and the same conductivity or Seebeck coefficient.", "The values without an axis are for grains of all orientations side by side.", "While one sign of carrier conducts, the coefficient depends on how the relaxation time changes with energy, and not on its length. The second set of values has scattering in proportion to the density of states, which in doped crystals missed measurements by more, nearly always falling short, and sometimes had the wrong sign.", "Doping only moves the Fermi level in the static crystal's bands, which is crude at 10²¹ per cm³. Phonon drag and polarons are left out, and whether the crystal can be so doped or so heated isn't calculated.", "The remaining notes are on the crystal's structure and ground state.", "The gap in r²SCAN is typically 20 to 30% too narrow, by our tests."], "caution": "Some of these results are doubtful; see the notes after them.", "values": {"net_doping_per_cm3": [1e+18, 1e+19, 1e+20, 1e+21], "seebeck_coefficient_microvolt_per_K": {"300 K": [744, 546, 349, 161], "600 K": [835, 637, 439, 246], "900 K": [887, 689, 491, 295]}, "seebeck_coefficient_with_scattering_by_density_of_states_microvolt_per_K": {"300 K": [689, 491, 296, 117], "600 K": [781, 583, 385, 193], "900 K": [839, 641, 443, 248]}, "seebeck_coefficient_by_axis_microvolt_per_K": {"a": {"300 K": [734, 536, 338, 147], "600 K": [813, 615, 416, 222], "900 K": [866, 667, 469, 274]}, "b": {"300 K": [809, 610, 411, 209], "600 K": [890, 692, 494, 297], "900 K": [927, 729, 530, 332]}, "c": {"300 K": [750, 552, 356, 175], "600 K": [856, 658, 460, 267], "900 K": [902, 704, 506, 309]}}, "conductivity_over_relaxation_time_1e18_per_ohm_m_s": {"300 K": [0.0091, 0.091, 0.9, 8.0], "600 K": [0.0062, 0.062, 0.62, 5.8], "900 K": [0.0048, 0.048, 0.48, 4.7]}, "conductivity_over_relaxation_time_by_axis_1e18_per_ohm_m_s": {"a": {"300 K": [0.018, 0.18, 1.8, 15], "600 K": [0.011, 0.11, 1.1, 9.7], "900 K": [0.0076, 0.076, 0.75, 7.1]}, "b": {"300 K": [0.0021, 0.021, 0.21, 2.4], "600 K": [0.0023, 0.023, 0.23, 2.3], "900 K": [0.0023, 0.023, 0.23, 2.3]}, "c": {"300 K": [0.0072, 0.072, 0.71, 6.3], "600 K": [0.0055, 0.055, 0.55, 5.3], "900 K": [0.0047, 0.047, 0.47, 4.6]}}, "fermi_level_below_the_valence_band_top_eV": {"300 K": [-0.16, -0.1, -0.04, 0.03], "600 K": [-0.39, -0.27, -0.15, -0.03], "900 K": [-0.64, -0.46, -0.28, -0.1]}, "conductivity_mass_in_electron_masses": {"300 K": [3.1, 3.1, 3.1, 3.5], "600 K": [4.5, 4.5, 4.6, 4.9], "900 K": [5.8, 5.8, 5.8, 6.1]}, "seebeck_mass_in_electron_masses": {"300 K": [7.0, 7.0, 7.0, 6.7], "600 K": [7.1, 7.1, 7.1, 7.1], "900 K": [7.0, 7.0, 7.0, 7.0]}, "highest_power_factor_over_relaxation_time_1e10_W_per_m_K2_s": {"300 K": 21, "600 K": 35, "900 K": 40}, "doping_at_that_power_factor_per_cm3": {"300 K": 9e+20, "600 K": 1e+21, "900 K": 1e+21}, "seebeck_coefficient_at_that_power_factor_microvolt_per_K": {"300 K": 172, "600 K": 246, "900 K": 295}, "gap_of_these_bands_eV": 4.77}, "structure": {"cell": {"a": 5.608, "b": 11.781, "c": 5.741}, "sites": [["Ca", "8f", 0, 0.1518, 0.4886], ["Sn", "4a", 0, 0, 0], ["O", "8e", 0.25, 0.4616, 0.25], ["O", "8f", 0, 0.1674, 0.0916]], "relaxed_in": "r²SCAN", "starting_structure": "a guess, made by putting other elements into another crystal's structure, and relaxing or resizing it with learned potentials"}, "ground_state": {"method": "r²SCAN", "program": "dft", "energy_above_hull_meV_per_atom": 79, "magnetic_order": "none"}, "notes_on_the_results": {"notes": ["HSE06's levels were calculated at every k-point. A rough fit to them, from r²SCAN's bands, served only to choose the first of those k-points.", "The bands have a gap of 4.77 eV, against a gap of 3.85 eV in r²SCAN with spin–orbit coupling.", "Within 0.3 eV of their top, the valence bands have maxima at the zone-boundary point k = (0, 1, 0) (one valley), at the zone-boundary point k = (0, 1, 0.5) (one valley, 0.04 eV lower), at a point near k = (0, 1, 0.37) (2 valleys, 0.13 eV lower), at the zone-boundary point k = (0, 1, 0) (one valley, 0.13 eV lower) and further off at other points. Here k is in the reciprocal axes of the conventional cell. Valleys with a barrier of under 15 meV between them count as one. Where two bands cross, the interpolation can make the crossing look like a valley.", "The sums count the calculated bands' states within 1.2 eV of the band edges, with BoltzTraP2's limit on the Fermi function's argument (fd._FD_XMAX) set to 60. For the second set, our script finds the mean squared velocity at each energy in bins of 0.005 meV, on up to eight randomly shifted k-meshes.", "BoltzTraP2 interpolated the bands from 182 k-points that symmetry leaves distinct, and misses further points near the edges by about 2 meV. As a check, the sums were repeated with those further points in the interpolation, with other random shifts. That changes the given tables of Seebeck coefficients and conductivities by 1% or less, with a coefficient's size taken as at least 86 μV/K and at most 500.", "The highest power factor is sought among the dopings of 10¹⁷ to 10²¹ per cm³ that give the coefficient the carriers' own sign, and leave the Fermi level within 0.5 eV of the gap. At 600 and 900 K it is still rising at one of those limits.", "The remaining notes are on the crystal's structure and ground state.", "The crystal lies 79 meV per atom above another structure of this formula, a measured one (COD 1529022) in space group Pbam."]}, "run_times": {"this_property": ["r²SCAN+SOC single point with band energies, 6 runs (14 atoms, 48 k-points): from 10 s (bands at 8 k-points) to 39 s (bands at 124 k-points) on 16 vCPUs (AMD EPYC), summing to 99 s.", "Gaussian-process model of a hybrid's correction to the bands, 4 runs: 2 s each on 4 vCPUs (AMD EPYC), summing to 8 s.", "HSE06+SOC single point with band energies, 3 runs (14 atoms, 3×3×3 k-mesh, light settings): from 53 s to 74 s (both of those: bands at 12 k-points) on 16 vCPUs (AMD EPYC), summing to 3.2 min.", "HSE06+SOC single point with band energies, 4 runs (14 atoms, 3×3×3 k-mesh, light settings): from 2.4 min (bands at 19 k-points) to 20 min (bands at 103 k-points) on 16 vCPUs (Intel Xeon), summing to 36 min.", "BoltzTraP2, band interpolation and Boltzmann transport, 2 runs (14 atoms, 13 bands): 33 s (182 irreducible k-points) and 33 s (210 irreducible k-points) on 4 vCPUs (AMD EPYC).", "BoltzTraP2, band interpolation and search for valleys (14 atoms, 13 bands, 182 irreducible k-points): 4 s on 4 vCPUs (AMD EPYC).", "Together these used 11 vCPU-hours."]}}